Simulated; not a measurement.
{"formula": "Ta2MoPd", "space_group": "P4/mmm", "property": "electric field gradients and quadrupole couplings", "method": {"name": "r²SCAN", "program": "our DFT code", "known_error": "In our tests on 74 crystals, 83 quadrupole couplings of various elements lay typically 10% from the measured ones, and within 25% four times in five, though small ones can be far off."}, "notes": ["The gradients are for atoms at rest. Vzz is the tensor's principal value of largest size. A coupling is the size of eQVzz/h, for the isotope's tabulated quadrupole moment Q (Stone, IAEA, INDC(NDS)-0833, 2021).", "Spin–orbit coupling is left out, which can move the gradients at and beside Ta. In our tests it moved some heavy elements' by next to nothing, and Bi's in Bi₂Se₃ by over half.", "The gradient at Pd is what is left of large parts that cancel. In our repeats of gradients over 0.3 × 10²¹ V/m² that passed our other checks, our DFT code's and VASP's sizes differed by over a quarter at 3 of 36 sites of Pd and 12 of 55 of Pt."], "caution": "Some of these results are doubtful; see the notes after them.", "structure": {"cell": {"a": 3.255, "c": 6.263}, "sites": [["Ta", "2g", 0, 0, 0.2393], ["Mo", "1c", 0.5, 0.5, 0], ["Pd", "1d", 0.5, 0.5, 0.5]], "relaxed_in": "r²SCAN", "starting_structure": "a calculated one from the Alexandria database"}, "values": {"sites": {"Ta": {"Vzz_1e21_V_per_m2": 6.87, "asymmetry": 0.0, "isotope": "181Ta", "quadrupole_coupling_size_MHz": 526, "highest_NQR_line_MHz": 113}, "Mo": {"Vzz_1e21_V_per_m2": 5.66, "asymmetry": 0.0, "Vzz_axis": "along c", "isotope": "95Mo", "quadrupole_coupling_size_MHz": 3.01, "highest_NQR_line_MHz": 0.903}, "Pd": {"Vzz_1e21_V_per_m2": -5.7, "asymmetry": 0.0, "isotope": "105Pd", "quadrupole_coupling_size_MHz": 91.0, "highest_NQR_line_MHz": 27.3}}}, "ground_state": {"method": "r²SCAN", "program": "our DFT code", "energy_above_hull_meV_per_atom": 84, "magnetic_order": "none"}, "notes_on_the_results": {"notes": ["By Löwdin's projections, Mo's d orbitals hold 5.48 electrons, and dxy + dx²−y² − (dxz + dyz)/2 − dz² is −0.04, with z along the axis of Vzz. These counts move charge from anions to cations, so they compare only between sites with like neighbours, and to about 0.03 electron. A positive imbalance makes Vzz more positive, but uneven p orbitals, which aren't counted, often outweigh it.", "At Ta and Pd, a coarser mesh of k-points may change the gradient by up to a quarter, or by 0.04 × 10²¹ V/m² where it is small."]}, "run_times": {"this_property": ["Our DFT code, r²SCAN single point with electric field gradients (4 atoms, 14,976 k-points): 7 s on 16 vCPUs (AMD EPYC).", "Our DFT code, r²SCAN single point with electric field gradients (4 atoms, 5,832 k-points): 34 s on 4 vCPUs (Intel Xeon).", "Our DFT code, r²SCAN single point (4 atoms, 3,150 k-points): 10 s on 4 vCPUs (AMD EPYC).", "Together these used 4.8 vCPU-minutes."]}}